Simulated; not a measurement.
{"formula": "ScNbIr2Sb2", "space_group": "Pmn2_1", "property": "band gap under pressure", "method": {"name": "r²SCAN, from cells of slightly less and more volume with the shape and atoms relaxed, at 0 K", "program": "dft", "known_error": "In our tests of r²SCAN on nine mostly stiff crystals without moments, the gap's dE/d ln V was on average 1.0 eV from the measured one and its dE/dP 7 meV per GPa, though a soft crystal's error per GPa can be many times that."}, "notes": ["The slopes leave out spin–orbit coupling, which can change them."], "caution": "Some of these results are doubtful; see the notes after them.", "values": {"gap_slope_with_pressure_meV_per_GPa": -2.8, "gap_slope_with_log_volume_eV": 0.45, "least_direct_gap_slope_with_log_volume_eV": -0.11, "hydrostatic_bulk_modulus_GPa": 160}, "structure": {"cell": {"a": 4.424, "b": 8.835, "c": 6.245}, "sites": [["Sc", "2a", 0, 0.1246, 0], ["Nb", "2a", 0, 0.6238, 0.0133], ["Ir", "2a", 0, 0.3851, 0.2717], ["Ir", "2a", 0, 0.8622, 0.2421], ["Sb", "2a", 0, 0.1197, 0.4971], ["Sb", "2a", 0, 0.6308, 0.5179]], "relaxed_in": "r²SCAN", "starting_structure": "a calculated one from the Open Quantum Materials Database"}, "ground_state": {"method": "r²SCAN", "program": "dft", "energy_above_hull_meV_per_atom": 0, "band_gap_eV": 0.62, "band_gap_with_spin_orbit_eV": 0.54, "magnetic_order": "none"}, "notes_on_the_results": {"notes": ["With 2% less and more volume (steps of 0.02 in ln V), and the shape and atoms relaxed, the pressure changes by +3.35 and −3.04 GPa, which is a bulk modulus of 160 GPa. Each 1% of volume changes a by 0.33%, b by 0.34% and c by 0.33%.", "The r²SCAN gap changes by −9 meV when squeezed and by +9 meV when stretched, so dE/d ln V is 0.45 eV and dE/dP is −2.8 meV per GPa.", "The least direct gap changes by +3 meV when squeezed and by −2 meV when stretched, so its dE/d ln V is −0.11 eV and its dE/dP is 0.7 meV per GPa.", "A slope of under 1 eV in the volume is within the method's error, so even its sign is unsure.", "The remaining notes are on the crystal's structure and ground state.", "Without spin–orbit coupling, a narrow gap in r²SCAN of a compound of Sb, Te, Hg or Tl can be too wide as well as too narrow."]}, "run_times": {"this_property": ["r²SCAN relaxation in a fixed cell, 6 runs (12 atoms, 144 k-points): from 17 s (3 steps) to 26 s (5 steps) on 16 vCPUs (AMD EPYC), summing to 2.2 min.", "r²SCAN single point with band energies, 3 runs (12 atoms, 96 k-points, bands at 38 k-points): 24 to 30 s each on 4 vCPUs (AMD EPYC), summing to 83 s.", "Together these used 40 vCPU-minutes."]}}